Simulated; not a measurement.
{"formula": "LaY3O6", "space_group": "C2", "property": "point defect", "of": {"defect": "Y vacancy", "site": ["Y", "4c", 0.2487, 0.0262, 0.5339]}, "method": {"name": "r²SCAN supercell at one k-point, searched from several starting structures in PBEsol, corrected for its size, and set against HSE06's band edges", "program": "VASP 6.6.1, with our DFT code for the band edges and the permittivity, and pydefect 0.10.1 for the correction", "known_error": "This sort of defect wasn't checked systematically, but donors' levels deeper than 0.1 eV were 0.4 eV from measured ones on average, and anion vacancies' 0.6 eV, and localised holes were up to 0.8 eV too deep; formation energies were 0.5 eV off for Schottky and Frenkel pairs, nearly all in halides, and a like calculation of neutral oxygen vacancies was 0.8 eV off."}, "notes": ["The remaining notes are on the crystal's structure and ground state.", "The gap in r²SCAN is typically 20 to 30% too narrow, by our tests."], "caution": "Some of these results are doubtful; see the notes after them.", "structure": {"cell": {"a": 15.293, "b": 10.789, "c": 10.785, "beta": 134.85}, "sites": [["La", "2a", 0, 0, 0], ["La", "2a", 0, 0.4939, 0], ["La", "4c", 0.03, 0.7764, 0.2831], ["Y", "2b", 0, 0.0609, 0.5], ["Y", "2b", 0, 0.5543, 0.5], ["Y", "4c", 0.0344, 0.2758, 0.7812], ["Y", "4c", 0.2415, 0.2789, 0.7386], ["Y", "4c", 0.2485, 0.5261, 0.9667], ["Y", "4c", 0.2487, 0.0262, 0.5339], ["Y", "4c", 0.2497, 0.2742, 0.249], ["O", "4c", 0.1056, 0.4049, 0.7045], ["O", "4c", 0.114, 0.1517, 0.0087], ["O", "4c", 0.1152, 0.1755, 0.4747], ["O", "4c", 0.1156, 0.9096, 0.5266], ["O", "4c", 0.1232, 0.3699, 0.2684], ["O", "4c", 0.1227, 0.6482, 0.2189], ["O", "4c", 0.123, 0.6698, 0.7568], ["O", "4c", 0.1317, 0.8761, 0.993], ["O", "4c", 0.1519, 0.1361, 0.7811], ["O", "4c", 0.1534, 0.6302, 0.5256], ["O", "4c", 0.1565, 0.4112, 0.0219], ["O", "4c", 0.1591, 0.9171, 0.2917]], "relaxed_in": "r²SCAN", "starting_structure": "a guess, made by putting other elements into another crystal's structure, and relaxing or resizing it with learned potentials"}, "values": {"host_band_gap_eV": 5.19, "stable_charges": null, "transition_levels": [{"charges": "+3/+2", "above_valence_band_eV": 0.71, "below_conduction_band_eV": 4.48}, {"charges": "+2/+1", "above_valence_band_eV": null, "below_conduction_band_eV": null}, {"charges": "+1/0", "above_valence_band_eV": null, "below_conduction_band_eV": null}, {"charges": "0/-1", "above_valence_band_eV": null, "below_conduction_band_eV": null}, {"charges": "-1/-2", "above_valence_band_eV": null, "below_conduction_band_eV": null}, {"charges": "-2/-3", "above_valence_band_eV": 1.7, "below_conduction_band_eV": 3.49, "kind": "hole localised at the defect"}], "formation_energy_with_fermi_level_at_valence_band_top_eV": {"+3": 2.88, "+2": 3.6, "+1": null, "0": 5.13, "-1": null, "-2": 8.36, "-3": 10.06}, "formation_energy_with_fermi_level_in_mid_gap_eV": 2.28, "growth_for_these_energies": {"favours_the_defect": "most", "chemical_potentials_from_elements_at_0_K_eV": {"Y": -8.03}, "in_equilibrium_with": ["the phases into which the crystal would decompose, in its place", "O₂ gas at 1000 K and 1 bar", "solid Y₂O₃ from the Materials Project"]}, "opposite_growth": {"chemical_potentials_from_elements_at_0_K_eV": {"Y": -0.47}, "in_equilibrium_with": ["the phases into which the crystal would decompose, in its place", "elemental La", "solid La₂O₃ from the Materials Project", "solid Y₂O₃ from the Materials Project"], "adds_to_formation_energy_eV": 7.56}, "unpaired_electrons": {"+3": 2, "+2": 1, "0": 1, "-1": 0, "-2": 1, "-3": 0}}, "ground_state": {"method": "r²SCAN", "program": "our DFT code", "energy_above_hull_meV_per_atom": 22, "magnetic_order": "none"}, "notes_on_the_results": {"notes": ["Charges from +3 to −3 were calculated, in a supercell of 80 atoms whose images lie 10.8 Å apart. There, at one mean-value k-point, away from Γ, VASP relaxed 70 defect structures with PBEsol, and then, with r²SCAN, the best at each charge that the defect held. A relaxation stops, often at its first step in the second functional, once it is predicted to gain under 4 meV more in the first or 8 meV in the second, and that gain is counted. One that runs out of steps may have up to 50 meV left. The size correction (after Kumagai and Oba) uses a static permittivity of 14.0 to 14.2 by axis. Of three sites it is on the one that is lowest at a charge of −3, by 0.04 and 0.54 eV in PBEsol. Its other charges were started only there, and on another site its levels may differ. Of the seven sites that Y has, only three were calculated.", "Aligned by the mean electrostatic potential, HSE06's valence-band top lies 0.72 eV below r²SCAN's, and its conduction-band bottom 0.29 eV above r²SCAN's, whose gap is 4.18 eV with the supercell's settings. Unless it is said below, a deep level stays put while those edges move, so its depth changes by that edge's shift.", "The level (+1/0) isn't given: a further electron may well be held like the one before it, but this method can't show how deeply. Whatever that state's energy, the charges +2 and 0 cross 0.77 eV above the valence-band top and 4.43 eV below the conduction-band bottom. The charge of 0 may not be stable at all, since the state at a charge of +1 may lie lower. At the level (−2/−3) the hole is localised on a single O (one with 1 La and 2 Y neighbours). Its energy is taken from the orbital that it empties, in the distorted cell with that orbital filled, since r²SCAN would spread it out, and moves with the valence-band top from r²SCAN to HSE06.", "At a charge of −3, its 6 nearest O (at first 2.24 to 2.35 Å away) move by 0.2 to 0.5 Å outwards. At a charge of 0, with one unpaired electron and 89% of the atoms' spin on two O, one O atom nearby moves 1.1 Å, and then has 1 O at 1.36 Å, while one other O atom moves 0.7 Å. At a charge of +2, with one unpaired electron and 87% of the atoms' spin on two O, one O atom nearby moves 1.2 Å, and then has 1 O at 1.51 Å, while 2 other O atoms move 0.7 to 1.1 Å, and 4 atoms have between them formed 2 O–O bonds of 1.36 to 1.51 Å. At a charge of +3, with two unpaired electrons and 88% of the atoms' spin on four O, one O atom nearby moves 1.3 Å, and then has 1 O at 1.35 Å, while 2 other O atoms move 0.7 to 1.1 Å, and 4 atoms have between them formed 2 O–O bonds of 1.35 Å. At a charge of −2 the defect has the localised hole. 65% of its orbital is on one O, with 18% on another O nearby. The first O's 2 bonds to Y, of 2.17 Å, lengthen by 0.10 Å, and its bond to La, of 2.30 Å, lengthens by 0.24 Å. The O moves 0.21 Å relative to those neighbours.", "These energies put the crystal 22 meV per atom above its competing phases of other formulas, which is within the functional's error, so it is taken as level with them, which narrows the chemical potentials' range or fixes them.", "The following capture's numbers are only for information, and aren't settled, since the energy of one of its two charges isn't. At a charge of 0 the defect can capture an electron from the conduction-band bottom, which frees 3.42 eV. The atoms then move, by 3.5 amu^½ Å in mass-weighted distance, and give 1.38 eV to phonons, so the emission peaks at 2.04 eV. Of that relaxation, 0.36 eV is the correction for the cell's size, mostly for the ions' polarisation beyond it. The motion and its forces are only those within the cell. By the forces that set off that motion, the phonons' mean energy is 86 meV, and so the Huang–Rhys factor is 16. That makes the band 0.81 eV wide at half its height in the cold, and 0.84 eV at 300 K. The two states' parabolas cross 0.76 eV up, which is the classical barrier to capture without light. Any error in HSE06's gap passes into these energies. This capture is at the level (0/−1), 1.78 eV above the valence-band top and 3.42 eV below the conduction-band bottom. That isn't among the levels above, since the state at a charge of −1 misses being stable by 0.16 eV where it comes nearest. In that state, one O atom nearby moves 1.2 Å, and then has 1 O at 1.51 Å.", "At a charge of +1 at least one starting structure didn't settle, or rearranged the whole cell, and is left out. At a charge of −1 or above, the vacancy's holes can bond the anions around it in many ways. So further starting structures brought those anions together, or moved one towards the empty site. The most promising new structures, if any, were also relaxed in r²SCAN, and count where it finds them clearly lower. A still lower one isn't ruled out. Much of the conduction-band bottom lies on La, whose 4f levels r²SCAN misplaces, so the defect's levels are less sure than usual.", "These further numbers aren't settled. A state at a charge of +1 isn't counted, since this method can't put a further, loosely held hole on the same footing as the trapped first one. If it is counted, then by r²SCAN's own states, at +3, +2, +1, 0, −1, −2 and −3, without the trapped one, the metastable (+2/+1) lies 0.66 eV above the valence-band top, (+3/+1) lies 0.69 eV above the valence-band top and (+1/0) lies 0.87 eV above the valence-band top.", "The closed shell at a charge of −1 came out unstable beside a stable open one, from whose structure it wasn't started. So a lower form or spin of it may have been missed, and its energy and levels aren't settled. There is only a bound on the energy at a charge of +1, so the levels on either side aren't settled. By this method a hole also traps itself in the perfect crystal, by 0.58 eV, so no more than the rest of its depth binds it to the defect.", "These numbers aren't settled, and are only for information. The charges that came out stable are +3, +2, 0, −2 and −3. With the Fermi level at the valence-band top, the formation energy came out at 8.62 eV or less at a charge of +1 and 6.91 eV at −1. A bound isn't a run's energy, but that of the next charge with a weakly bound carrier added. Counted from the valence-band top, the runs put the level (+2/0) at 0.77 eV and the level (0/−2) at 1.61 eV.", "O₂ is taken as no richer than at 1000 K and 1 bar, and all else is at 0 K. With the Fermi level less than 1.84 eV below the conduction-band bottom its energy is below zero, so it would form until it had pushed the Fermi level back.", "The size correction reaches 1.5 eV, so the energy at a charge of −3 is less sure. The level (+3/+2) lies inside r²SCAN's own valence band, and would leave the gap if it moved with that edge to HSE06's. By this method, the last hole at a charge of +3 is bound hardly more deeply, if at all, than one that traps itself in the perfect crystal, which gains 0.58 eV with its self-interaction avoided. So it may belong or pass to the host, and that charge may not be stable. Each charge's spin was chosen at a k-point that splits degenerate levels, and in PBEsol unless another came close there, so a higher one may be the true one. Only the nearest neighbours are listed, so longer bonds may be left out. HSE06 often makes so wide a gap too narrow, by a few tenths of an eV or, in the widest, by over 2 eV, so levels may lie further from one edge or both than is given, and one just inside the true gap may be missed. The edges' error also passes into the formation energies of charged states, and of those with a shallow or localised carrier."]}, "run_times": {"this_property": ["Our DFT code, r²SCAN single point (40 atoms, 24 k-points): 25 s on 16 vCPUs (Intel Xeon).", "Our DFT code, HSE06 single point with band energies (40 atoms, 2×2×2 k-mesh, bands at 1 k-point): 6.3 min on 16 vCPUs (Intel Xeon).", "Our DFT code, r²SCAN single point with band energies (40 atoms, 3×3×3 k-mesh, bands at 4 k-points): 33 s on 16 vCPUs (Intel Xeon).", "Our DFT code, r²SCAN DFPT Γ-point phonons, permittivity and Born charges with their ground state (40 atoms, 24 k-points, further k-points of its own for the field's response): 4.6 min on 16 vCPUs (AMD EPYC).", "pydefect, finite-size charge corrections, 83 runs: 1 to 5 s each on 4 vCPUs, summing to 3.5 min.", "Its runs, timed or not, include those on the perfect crystal, and any on an element, but not those behind its hull of competing phases."]}}